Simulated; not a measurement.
{"formula": "MnAs", "space_group": "P6_3/mmc", "property": "Raman spectrum", "method": {"name": "harmonic modes at Γ, from force constants by displacements in r²SCAN", "program": "The DFT code, with our own scripts for the modes and their symmetries", "known_error": "In our tests on 8 metals, half of 23 measured Raman lines were met within 2.1%, but three were 13 to 15% off."}, "notes": ["The lines' areas aren't calculated.", "Scattering by magnons is left out.", "The k-points can move a metal's low modes far: in our tests a denser mesh raised one by half in one metal, and made a large imaginary one real in another.", "The remaining notes are on the crystal's structure and ground state.", "r²SCAN can give a metal moments that are too large, or that the real one lacks, and can choose the wrong order.", "r²SCAN's large moments on Mn made several metals' volumes over 5% too large in our tests."], "caution": "Some of these results are doubtful; see the notes after them.", "values": {"lines_allowed_by_symmetry": 1, "strongest_line_cm-1": 156, "strongest_line_percent_of_area": null, "strongest_line_efficiency_1e-9_per_cm_per_sr": null, "total_efficiency_1e-9_per_cm_per_sr": null, "lines": [{"frequency_cm-1": 156, "symmetry": "E2g", "kinetic_energy_and_motion": "As 100%"}], "optical_modes_by_where_symmetry_allows_them": {"Raman": "E2g", "infrared": "A2u + E1u", "neither Raman nor infrared": "B1g + B2u + E2u"}}, "structure": {"cell": {"a": 3.748, "c": 5.707}, "sites": [["Mn", "2a", 0, 0, 0], ["As", "2c", "1/3", "2/3", 0.25]], "relaxed_in": "r²SCAN", "starting_structure": "a measured one from the Crystallography Open Database"}, "ground_state": {"method": "r²SCAN", "program": "dft", "energy_above_hull_meV_per_atom": 0, "magnetic_order": "ferromagnetic"}, "notes_on_the_results": {"notes": ["In r²SCAN the crystal has no gap, so any laser would be in resonance.", "A separate calculation of its harmonic spectrum, by frozen waves, found no imaginary mode at its own wavevectors."]}, "run_times": {"this_property": ["r²SCAN finite-difference Γ-point phonons with their ground state (4 atoms, 3,600 k-points, spin-polarised): 4.4 min on 16 vCPUs (Intel Xeon)."]}}